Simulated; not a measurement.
{"material": "amorphous SiO₂/largely crystalline HfO₂ with an oxide layer of 75% Li and 25% Sr", "family": "dipole layers between amorphous silica and largely crystalline hafnia", "design": {"dopant": "Sr", "codopant": "Li", "share": 75}, "added_cations_1e14_per_cm2": {"Li": 5.44, "Sr": 1.81}, "method": "Learned potentials made this structure. NEP89 quenched the two films, and PET-MAD relaxed them, and then, with every mass set to 25 u, melted the middle of the stack at 5000 K, held it at 3200 K for 4.5 ps, cooled it to 1400 K in 9 ps and then to 100 K, and relaxed it. r²SCAN at 500 eV (PAW, Γ point, dipole correction) then relaxed it for up to 12 steps, towards 0.12 eV/Å. Atoms tagged 0 stayed where the potentials put them, and those tagged 2 moved as one body. The undoped stacks' and crystalline oxides' values were calculated beforehand in the DFT code, with the same PAW files. A threshold shift is the vacuum step of a blank, which is the same stack with a layer of HfO₂, less this stack's.", "check_against_measurements": "This method missed its check: for six elements, differences between mean shifts were 0.32 V off, where 0.25 was allowed and predicting no change gives 0.44. That supports a large change's direction, and not its size. The other quantities are unchecked. No measured shift was compared for Li. Measured with Sr alone, in other stacks: the most negative of five caps of unknown dose (Kirsch et al., Applied Physics Letters, 2008), whose shifts were 0.25 to 0.6 V in size (Sivasubramani et al., VLSI Symposium 2007).", "limits": "There is no silicon channel, gate metal or fixed charge, and the layer was put at the interface by hand. The potentials have no explicit long-range electrostatics. PET-MAD's energies favour large dipoles more than r²SCAN's do, so it probably exaggerates differences between layers. The slab's free faces can set its gap. The melt's height is fixed by an assumed volume for each oxide, which the added thickness mostly repeats.", "note": "This is one small glass. Its step scatters from glass to glass by 0.6 to 1.2 V, depending on the layer, so only the mean of many is a prediction. A state's shares are as the DFT code divides it among the atoms, and another division would give other shares.", "zero_of_the_shifts": "The blank only adds HfO₂ to HfO₂, which should shift nothing, yet its vacuum step lies 0.26 ± 0.05 V from that of the stack with no layer, for an unknown cause. So the zero of these shifts is unsure by about that much, and those from the blank were mostly more negative than the measured ones.", "threshold_shift_of_all_cells_V": {"mean": -1.035, "standard_error": 0.076, "cells": 128, "mean_from_the_stack_with_no_layer": -0.77}, "r2SCAN": {"vacuum_step_hafnia_less_silica_eV": 0.488, "slab_gap_eV": 3.373, "highest_filled_state_shares": {"O": 0.93, "Si": 0.0, "Hf": 0.04, "Li": 0.02, "Sr": 0.01}, "lowest_empty_state_shares": {"O": 0.6, "Si": 0.39, "Hf": 0.0, "Li": 0.01, "Sr": 0.0}, "threshold_shift_V": -1.754, "largest_force_left_eV_per_angstrom": 0.107, "dopants": {"Li": {"effective_coordination_number": 3.03, "oxygen_bond_angstrom": 1.955, "share_of_its_oxygens_on_Si": 0.6, "share_of_its_oxygens_on_Hf": 0.6}, "Sr": {"effective_coordination_number": 6.05, "oxygen_bond_angstrom": 2.563, "share_of_its_oxygens_on_Si": 0.43, "share_of_its_oxygens_on_Hf": 0.86}}, "Si_O_Si_bridges": 43, "oxygens_on_one_Si": 11, "O_O_bonds": 0}, "structure_from_the_learned_potentials": {"cell_angstrom": [10.5, 10.5, 28.0], "elements": "O O Si O O O O O O Si Si O Si Si Si O O O Si O O O Si O O O Si Si O O Si O O O Si O Si O O Si O O O O O Si O Si O Si Si O O Si Si Si O O O O O Si O O O O Si Si O O O O Hf O O Hf Hf O O Hf O O O Hf O O O O O O O O O Hf O O O Hf Hf O O Hf O Hf O O Hf O Hf O Hf O O O Hf O Hf Hf O O O O O Hf Hf O Hf Hf Hf Hf O O O O O O Hf O O O O Hf O O Li Li Li Li Li O O Li O O Sr O Sr", "tags": "0111101110000010111110111110000101101110001000100110001101101110110101012112212111112221121122221122211112222121211112222211211211111122112222221111111111111", "positions_angstrom": [[4.499, 5.243, 8.203], [2.082, 2.76, 9.889], [8.031, 5.265, 12.568], [3.553, 4.421, 14.046], [1.95, 8.412, 11.725], [5.368, 9.921, 8.033], [8.2, 5.78, 14.125], [0.567, 1.933, 11.9], [9.428, 4.584, 12.113], [0.792, 3.009, 8.854], [7.914, 2.068, 6.579], [8.447, 5.785, 8.713], [2.76, 0.124, 5.839], [0.438, 2.083, 6.069], [7.775, 6.782, 9.827], [2.792, 8.955, 5.426], [0.398, 4.208, 14.252], [8.638, 8.187, 9.806], [0.353, 4.945, 12.855], [7.759, 6.356, 11.388], [9.876, 8.737, 12.178], [0.823, 3.657, 5.684], [3.414, 8.565, 11.057], [6.201, 1.141, 9.996], [7.609, 9.871, 11.516], [9.816, 0.126, 10.339], [1.892, 2.938, 11.542], [3.788, 9.513, 8.227], [1.086, 4.467, 8.135], [6.609, 2.054, 5.574], [2.963, 7.455, 6.256], [6.211, 6.89, 9.405], [4.731, 3.863, 5.949], [6.762, 4.29, 12.816], [4.857, 6.009, 9.716], [4.02, 1.155, 5.421], [3.682, 2.663, 14.121], [0.523, 6.553, 13.006], [4.375, 9.273, 12.179], [8.201, 5.135, 7.256], [9.337, 1.757, 5.826], [6.716, 5.608, 6.687], [8.302, 1.882, 11.518], [8.079, 3.522, 7.284], [2.84, 0.066, 7.458], [6.01, 0.874, 8.449], [4.861, 4.678, 10.555], [5.057, 2.26, 6.107], [9.622, 5.495, 6.486], [9.779, 1.675, 10.88], [7.011, 0.901, 11.385], [3.342, 8.028, 7.734], [1.396, 0.926, 5.379], [5.08, 5.308, 6.674], [0.781, 8.134, 12.833], [3.753, 5.511, 15.235], [7.493, 1.018, 7.77], [1.055, 8.799, 14.267], [5.329, 2.764, 14.699], [1.676, 6.366, 6.273], [3.894, 7.129, 10.452], [4.886, 10.46, 13.179], [9.953, 2.784, 9.714], [4.261, 6.503, 5.876], [3.412, 9.606, 9.799], [1.924, 7.04, 18.021], [0.707, 5.04, 6.623], [9.043, 9.3, 10.917], [0.707, 1.94, 7.651], [1.441, 4.463, 11.737], [5.08, 1.998, 7.72], [5.832, 1.084, 12.434], [8.879, 4.435, 21.082], [10.28, 7.111, 16.537], [5.323, 4.642, 18.938], [3.628, 1.848, 22.188], [7.128, 1.849, 22.19], [2.534, 2.437, 15.3], [5.377, 5.797, 22.563], [1.552, 8.218, 16.196], [1.827, 10.147, 19.008], [5.446, 10.007, 19.017], [7.279, 7.438, 16.84], [8.873, 8.476, 17.271], [0.124, 8.571, 20.806], [8.88, 2.992, 22.612], [3.627, 8.57, 20.803], [5.132, 7.101, 18.26], [0.296, 1.977, 17.047], [3.631, 5.849, 20.604], [0.016, 4.494, 16.984], [5.875, 9.845, 14.294], [7.122, 8.569, 20.805], [8.872, 9.683, 21.089], [7.125, 5.85, 20.604], [8.873, 0.549, 22.562], [8.92, 7.117, 18.757], [0.118, 5.956, 18.391], [5.375, 9.687, 21.092], [7.132, 3.32, 20.796], [1.876, 2.99, 22.606], [0.062, 0.486, 18.435], [5.008, 0.58, 16.697], [6.796, 4.458, 14.917], [8.858, 4.614, 18.973], [0.128, 5.851, 20.603], [5.38, 4.437, 21.081], [5.376, 0.552, 22.568], [0.124, 7.094, 22.192], [8.872, 9.784, 18.943], [3.626, 7.095, 22.192], [2.96, 9.533, 16.718], [8.872, 8.238, 22.617], [2.94, 6.912, 15.296], [8.753, 3.293, 17.422], [7.35, 4.805, 16.899], [6.994, 6.11, 18.391], [0.126, 1.847, 22.186], [1.875, 5.795, 22.559], [3.63, 3.319, 20.794], [1.876, 0.548, 22.559], [0.124, 0.6, 20.603], [8.142, 2.921, 15.393], [7.154, 0.593, 18.492], [7.122, 7.094, 22.193], [1.843, 4.562, 18.897], [1.86, 3.311, 17.069], [1.875, 9.682, 21.087], [6.758, 1.125, 15.447], [3.627, 5.892, 18.527], [5.336, 5.858, 15.237], [6.819, 2.242, 17.432], [3.106, 2.128, 18.045], [0.093, 9.658, 16.895], [3.633, 0.6, 20.605], [1.875, 8.238, 22.615], [3.688, 0.233, 18.273], [8.907, 1.768, 18.732], [7.123, 0.6, 20.606], [0.128, 3.32, 20.792], [5.373, 8.241, 22.621], [1.879, 4.434, 21.081], [8.876, 5.797, 22.561], [5.378, 2.994, 22.607], [3.347, 0.589, 15.641], [7.695, 9.53, 13.558], [5.086, 3.111, 17.77], [4.125, 3.507, 9.272], [9.94, 5.546, 15.324], [3.759, 0.855, 13.897], [3.201, 2.647, 12.423], [4.951, 4.216, 12.26], [8.236, 0.556, 14.303], [3.401, 4.774, 16.702], [10.266, 1.776, 14.493], [7.577, 10.154, 16.764], [5.239, 8.408, 16.163]]}, "structure_after_r2SCAN": {"cell_angstrom": [10.5, 10.5, 28.0], "elements": "O O Si O O O O O O Si Si O Si Si Si O O O Si O O O Si O O O Si Si O O Si O O O Si O Si O O Si O O O O O Si O Si O Si Si O O Si Si Si O O O O O Si O O O O Si Si O O O O Hf O O Hf Hf O O Hf O O O Hf O O O O O O O O O Hf O O O Hf Hf O O Hf O Hf O O Hf O Hf O Hf O O O Hf O Hf Hf O O O O O Hf Hf O Hf Hf Hf Hf O O O O O O Hf O O O O Hf O O Li Li Li Li Li O O Li O O Sr O Sr", "tags": "0111101110000010111110111110000101101110001000100110001101101110110101012112212111112221121122221122211112222121211112222211211211111122112222221111111111111", "positions_angstrom": [[4.499, 5.243, 8.203], [2.074, 2.673, 9.844], [7.912, 5.039, 12.522], [3.401, 4.124, 13.962], [1.837, 8.309, 11.639], [5.368, 9.921, 8.033], [8.079, 5.492, 14.092], [0.51, 1.767, 11.821], [9.305, 4.373, 12.018], [0.792, 3.009, 8.854], [7.914, 2.068, 6.579], [8.447, 5.785, 8.713], [2.76, 0.124, 5.839], [0.438, 2.083, 6.069], [7.73, 6.704, 9.862], [2.792, 8.955, 5.426], [0.284, 4.033, 14.14], [8.588, 8.097, 9.795], [0.227, 4.775, 12.749], [7.702, 6.225, 11.405], [9.807, 8.689, 12.134], [0.823, 3.657, 5.684], [3.305, 8.459, 10.99], [6.164, 1.126, 10.0], [7.524, 9.763, 11.444], [9.713, 0.054, 10.234], [1.832, 2.768, 11.5], [3.788, 9.513, 8.227], [1.086, 4.467, 8.135], [6.609, 2.054, 5.574], [2.963, 7.455, 6.256], [6.168, 6.831, 9.45], [4.731, 3.863, 5.949], [6.634, 4.066, 12.719], [4.807, 5.95, 9.725], [4.02, 1.155, 5.421], [3.549, 2.377, 14.061], [0.361, 6.392, 12.781], [4.308, 9.057, 12.114], [8.201, 5.135, 7.256], [9.337, 1.757, 5.826], [6.716, 5.608, 6.687], [8.256, 1.764, 11.51], [8.079, 3.522, 7.284], [2.84, 0.066, 7.458], [6.01, 0.874, 8.449], [4.789, 4.62, 10.563], [5.057, 2.26, 6.107], [9.622, 5.495, 6.486], [9.712, 1.59, 10.809], [6.948, 0.797, 11.397], [3.342, 8.028, 7.734], [1.396, 0.926, 5.379], [5.08, 5.308, 6.674], [0.675, 7.971, 12.746], [3.587, 5.182, 15.182], [7.493, 1.018, 7.77], [0.958, 8.516, 14.218], [5.18, 2.487, 14.65], [1.676, 6.366, 6.273], [3.772, 7.044, 10.357], [4.794, 10.229, 13.123], [9.932, 2.737, 9.682], [4.261, 6.503, 5.876], [3.365, 9.564, 9.785], [1.719, 6.637, 17.945], [0.707, 5.04, 6.623], [8.977, 9.235, 10.872], [0.707, 1.94, 7.651], [1.361, 4.286, 11.676], [5.08, 1.998, 7.72], [5.745, 0.886, 12.426], [8.659, 3.987, 20.987], [10.089, 6.719, 16.452], [5.108, 4.219, 18.829], [3.408, 1.4, 22.093], [6.908, 1.401, 22.095], [2.345, 2.134, 15.186], [5.157, 5.349, 22.468], [1.364, 7.849, 16.151], [1.618, 9.73, 18.911], [5.238, 9.583, 18.907], [7.057, 7.046, 16.774], [8.667, 8.054, 17.185], [-0.096, 8.124, 20.711], [8.66, 2.545, 22.517], [3.407, 8.123, 20.708], [4.912, 6.699, 18.179], [0.108, 1.586, 16.966], [3.412, 5.401, 20.509], [-0.188, 4.102, 16.884], [5.751, 9.559, 14.222], [6.902, 8.122, 20.71], [8.652, 9.236, 20.994], [6.906, 5.403, 20.509], [8.653, 0.101, 22.467], [8.713, 6.7, 18.671], [-0.086, 5.549, 18.305], [5.155, 9.239, 20.997], [6.912, 2.873, 20.701], [1.657, 2.542, 22.51], [-0.144, 0.074, 18.344], [4.814, 0.244, 16.616], [6.659, 4.15, 14.859], [8.661, 4.192, 18.889], [-0.092, 5.404, 20.508], [5.16, 3.989, 20.986], [5.156, 0.104, 22.474], [-0.096, 6.646, 22.097], [8.655, 9.363, 18.845], [3.406, 6.647, 22.097], [2.777, 9.164, 16.638], [8.652, 7.791, 22.522], [2.767, 6.572, 15.227], [8.572, 2.887, 17.363], [7.159, 4.417, 16.835], [6.772, 5.704, 18.317], [-0.094, 1.4, 22.091], [1.656, 5.347, 22.464], [3.41, 2.871, 20.699], [1.656, 0.1, 22.464], [-0.096, 0.152, 20.508], [7.977, 2.597, 15.302], [6.952, 0.17, 18.403], [6.902, 6.647, 22.098], [1.632, 4.146, 18.797], [1.669, 2.932, 16.998], [1.656, 9.234, 20.992], [6.618, 0.79, 15.39], [3.428, 5.486, 18.452], [5.171, 5.521, 15.183], [6.657, 1.841, 17.343], [2.903, 1.737, 17.949], [-0.118, 9.254, 16.816], [3.414, 0.152, 20.51], [1.656, 7.79, 22.52], [3.479, -0.155, 18.203], [8.705, 1.344, 18.647], [6.903, 0.153, 20.511], [-0.092, 2.872, 20.697], [5.153, 7.794, 22.526], [1.66, 3.986, 20.986], [8.656, 5.349, 22.466], [5.158, 2.547, 22.512], [3.161, 0.246, 15.559], [7.556, 9.232, 13.489], [4.891, 2.694, 17.624], [4.076, 3.449, 9.313], [9.766, 5.189, 15.289], [3.637, 0.589, 13.823], [3.132, 2.394, 12.339], [4.77, 4.122, 12.286], [8.107, 0.258, 14.222], [3.208, 4.404, 16.61], [10.088, 1.571, 14.391], [7.381, 9.762, 16.651], [5.054, 8.086, 16.101]]}, "run_times": ["melt and quench of 2 cells with the learned potential PET-MAD, 64 runs (157 atoms): 3,216 to 5,076 s each on 4 vCPUs (AMD EPYC).", "r²SCAN relaxation, 128 runs (157 atoms): 80 to 782 s each on 16 vCPUs (AMD EPYC, Intel Xeon).", "HSE06 single point, 4 runs (157 atoms): 375 to 654 s each on 16 vCPUs (AMD EPYC)."]}